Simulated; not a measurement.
{"title": "Cl• breaking the last Si–Si back bond of (*Si)SiCl₃, on Si(111), with one H on each top Si atom (after 2 HCl)", "sort": "a radical's attack on the last back bond", "process": "chemical etching, by neutral molecules or atoms in a vacuum, with no ions, light or solvent", "equation": "(*Si)SiCl₃ + Cl(g) → *Si• + SiCl₄(g)", "notation": "A star marks an atom that is bound to the rest of the solid, a dot a dangling bond, and (g) one molecule or atom in the gas.", "surface": "Si(111), with one H on each top Si atom. On the reacting Si atom, Cl took the place of H. The surface had already been through (*Si)₃SiCl + HCl(g) → (*Si)₂SiCl₂ + *SiH. Then came (*Si)₂SiCl₂ + HCl(g) → (*Si)SiCl₃ + *SiH. Each earlier step gave the lowest such product that a search found, whatever its barrier.", "molecules": ["Cl, chlorine atom"], "series": [{"series": "A radical breaks one of a surface atom's bonds (the etchant: Cl; the atom's end groups: Cl₃; the atom's bonds to the solid: 1; the atom that the radical attacks: the reacting one; the earlier steps: 2 × HCl; the kind of bond: one to the solid)", "what_changes": "the surface and its site", "here": "Si(111), with one H on each top Si atom; site 1; (*Si)SiCl₃; bond to *Si (a back bond)"}, {"series": "A radical breaks one of a surface atom's bonds (the etchant: Cl; the surface: Si(111), with one H on each top Si atom; the site: 1; the atom's end groups at first: Cl; the atom that the radical attacks: the reacting one; the kind of bond: one to the solid; the earlier steps' gas: HCl)", "what_changes": "the number of earlier steps on that atom", "here": "2, (*Si)SiCl₃, bond to *Si (a back bond)"}, {"series": "A radical breaks one of a surface atom's bonds (the etchant: X; the surface: Si(111), with one H on each top Si atom; the site: 1; the bond: to *Si (a back bond); the atom's end groups: X₃; the atom's bonds to the solid: 1; the atom that the radical attacks: the reacting one; the earlier steps: 2 × HX)", "what_changes": "the halogen X", "here": "Cl"}], "method": {"slab": "The slab was cut from the bulk crystal, with 3 bilayers and an H-capped back. The lowest bilayer and its H are held. For this record DFT relaxed all but the 27 held atoms of the slab's 76 (Si₅₄H₁₉Cl₃), in a periodic cell of 11.53 by 11.53 Å at 120° (1.15 nm²) that is 27.5 Å high.", "dft": "Plane-wave PAW DFT, with a cutoff of 510 eV (around which the plane waves fade out), a 2×2 mesh of k-points shifted from Γ by 0.5 and 0.5 of a step, Gaussian smearing of 0.01 eV and a dipole correction. Each gas is one molecule in a box, at the same cutoff. Structures were converged on r²SCAN+rVV10's own forces, to 0.03 eV/Å unless a doubt says otherwise, by our optimiser, in which a learned potential only chooses the next point. Each energy is then a single point with a search for lower electronic states, magnetic ones included. The values in HSE06-D3(BJ), rev-vdW-DF2 and RPBE are such single points on r²SCAN+rVV10's structures, and not those methods' own minima or saddles. RPBE has no dispersion term, so can put a state that dispersion binds, as it does a large adsorbed molecule, far too high.", "search": "Paths were searched with the potential PET-MAD (PET-MAD-S 1.6, learned from r²SCAN without spin), with D3(BJ) added. From 1 choice of reacting atoms it relaxed 95 poses with the bonds half made, tried to climb from 1 of them to saddles, and drove the bonds from 10 other starts, and found 11 paths, repeats included. 2 of the lowest paths were then tried in DFT. The record gives one that runs downhill from the gas if there is one, and otherwise the lowest, preferring those without side reactions. Each saddle has a negative curvature in DFT, and was followed down on both sides. A lower path, or another reaction altogether, may exist. Any barrier between the gas and the path's start wasn't searched for in DFT. Beside those counts, a second search from 21 new starts, with another learned potential, offered DFT one further path. Paths that begin after some other reaction were refused. The lowest product was also sought by a second search, from new starts. In a further try DFT led the etchant to the bond along 5 open lines, which PET-MAD had helped to choose. On a line, one of the etchant's atoms was held near points 0.2 Å apart while the rest relaxed roughly, and was then let go. Saddles were sought freely from the humps of any line that ended as asked. Of 5 starts, 4 gave the step's new bonds with no other change, and 1 took the etchant to another atom or bond. That gave no sound path that is over 0.1 eV lower.", "clusters": "A value “on a cluster” is the slab's in HSE06-D3(BJ), plus the named method's less HSE06-D3(BJ)'s on H9Cl4Si5, which is cut from each structure around the reacting atoms, with H on its 7 cut bonds. A gas is its own cluster. Those runs are the DFT code's, all-electron and scalar-relativistic, with the functionals in x2c-TZVPPall with added diffuse functions, and with no counterpoise correction. CCSD(T) is on restricted Hartree–Fock orbitals, with a frozen core and frozen natural orbitals, in x2c-TZVPPall, and MP2 adds the step to x2c-QZVPPall with diffuse functions, without extrapolating. Whatever the cluster leaves out, such as most of a molecule's binding by dispersion, stays the hybrid's.", "zero_point_terms": "They are harmonic, from the vibrations of 11 atoms at and around the reacting bonds, with all the others held.", "warnings": "The optimiser's points go through the program's interface for dynamics, which can warn of a trajectory's energy whenever the search jumps to an unrelated structure. A real change of electronic state at a given structure shows against its single point, and is then listed as a doubt."}, "known_errors": ["For five abstractions of H from silanes and germane by H or Br atoms in the gas, whose measured activation energies are 0.03 to 0.22 eV, r²SCAN+rVV10 and HSE06-D3(BJ) gave no barrier, and CCSD(T) on r²SCAN+rVV10's paths was 67% too low, so all missed our mark. The highest step of one atom's removal didn't predict the measured activation energies of eight whole etches of Si and SiO₂, and missed our mark. Three of those, all by halogens or their atoms, had a stage for which no path to a stable product was found, and the other five were off by 0.8 eV on average (about 80%).", "In a random 44 steps with a whole barrier, a harder search from another seed moved that by a mean 0.04 eV (3%), and lowered no highest saddle by over 0.05 eV, but in two it found only a barrier 0.3 or 0.5 eV (5 or 48%) higher. Of eight with a partial or stray path, it lowered one by 1.05 eV (75% of those barriers' mean). Of 11 with no barrier, it gave a saddle in one. ", "Energies are electronic ones, extrapolated to no smearing, with no zero-point, thermal or entropy terms and no spin–orbit coupling. They hold for this slab and coverage, and the slab's size wasn't varied for this case.", "A surface that earlier steps prepared may not be in its lowest form. ", "The earlier steps leave the group in a pit, where its neighbours' new atoms can press on it, and its leaving relieves that strain. ", "A radical's barrier depends on the side from which it comes, and even a harder search can miss the best side. "], "doubts": ["Semilocal DFT spreads an unpaired electron too widely, which usually lowers a radical's barriers, and can remove them.", "Spin–orbit coupling is left out. It lowers a free halogen atom more than a bound one, so energies from the gas are too low, slightly for Cl and most for I.", "Some of these results are doubtful; see the notes after them."], "reacting_bonds": {"mechanism_searched": "The radical binds to the reacting Si atom, and the bond parts. An attack on the bond's other atom is another step.", "site_and_mechanism": "directly", "bonds_to_form": ["Si46–Cl77"], "bonds_to_break": ["Si46–Si45"]}, "outcome": "One saddle was found on the path.", "values": [{"quantity": "barrier", "definition": "The energy of the saddle less that of the path's start.", "eV": {"r²SCAN+rVV10": 0.3, "CCSD(T) on a cluster": null, "HSE06-D3(BJ)": 0.5, "rev-vdW-DF2": 0.2, "RPBE": 0.34, "ωB97M-V on a cluster": null}, "agreement": "The slab's 3 methods with dispersion span 0.30 eV, or 100% of r²SCAN+rVV10's value.", "zero_point_term_to_add_eV": {"r²SCAN+rVV10": 0.0}}, {"quantity": "saddle's energy from the gas", "definition": "The energy of the saddle less that of the reactants apart. It's negative where the saddle lies below the gas's level.", "eV": {"r²SCAN+rVV10": -0.03, "CCSD(T) on a cluster": null, "HSE06-D3(BJ)": 0.3, "rev-vdW-DF2": -0.24, "RPBE": 0.12, "ωB97M-V on a cluster": null}, "agreement": "The slab's 3 methods with dispersion disagree on the sign, and span 0.54 eV.", "zero_point_term_to_add_eV": {"r²SCAN+rVV10": 0.0}}, {"quantity": "reverse barrier", "definition": "The energy of the saddle less that of the path's end.", "eV": {"r²SCAN+rVV10": 3.07, "CCSD(T) on a cluster": null, "HSE06-D3(BJ)": 3.26, "rev-vdW-DF2": 2.72, "RPBE": 3.35, "ωB97M-V on a cluster": null}, "agreement": "The slab's 3 methods with dispersion span 0.54 eV, or 18% of r²SCAN+rVV10's value.", "zero_point_term_to_add_eV": {"r²SCAN+rVV10": -0.02}}, {"quantity": "largest rise", "definition": "Each method's own largest rise from one state to a later one, between the reactants and the products, among the states that it calculated. In r²SCAN+rVV10 it's from the path's end to the products apart.", "eV": {"r²SCAN+rVV10": 0.32, "CCSD(T) on a cluster": null, "HSE06-D3(BJ)": 0.5, "rev-vdW-DF2": 0.33, "RPBE": 0.34, "ωB97M-V on a cluster": null}, "agreement": "The slab's 3 methods with dispersion span 0.18 eV, or 56% of r²SCAN+rVV10's value.", "zero_point_term_to_add_eV": {"r²SCAN+rVV10": -0.01}}, {"quantity": "adsorption energy", "definition": "The energy of the path's start less that of the reactants apart. It's negative where the gas binds, before it reacts. Only places near the reacting sites were searched.", "eV": {"r²SCAN+rVV10": -0.32, "CCSD(T) on a cluster": -0.11, "HSE06-D3(BJ)": -0.2, "rev-vdW-DF2": -0.44, "RPBE": -0.22, "ωB97M-V on a cluster": -0.16}, "agreement": "The slab's 3 methods with dispersion agree on the sign, and span 0.24 eV, or 75% of r²SCAN+rVV10's value. RPBE, without dispersion, has the same sign as r²SCAN+rVV10.", "zero_point_term_to_add_eV": {"r²SCAN+rVV10": 0.01}}, {"quantity": "reaction energy", "definition": "The energy of the products apart less that of the reactants apart. It's negative where the step releases energy. The surface after was relaxed from this path's end, and may not be in its lowest form.", "eV": {"r²SCAN+rVV10": -2.77, "CCSD(T) on a cluster": null, "HSE06-D3(BJ)": -2.47, "rev-vdW-DF2": -2.62, "RPBE": -3.48, "ωB97M-V on a cluster": null}, "agreement": "The slab's 3 methods with dispersion agree on the sign, and span 0.30 eV, or 11% of r²SCAN+rVV10's value. RPBE, without dispersion, has the same sign as r²SCAN+rVV10.", "zero_point_term_to_add_eV": {"r²SCAN+rVV10": 0.01}}, {"quantity": "reaction energy before anything leaves", "definition": "The energy of the path's end less that of the reactants apart.", "eV": {"r²SCAN+rVV10": -3.09, "CCSD(T) on a cluster": null, "HSE06-D3(BJ)": -2.95, "rev-vdW-DF2": -2.96, "RPBE": -3.23, "ωB97M-V on a cluster": null}, "agreement": "The slab's 3 methods with dispersion agree on the sign, and span 0.14 eV, or 5% of r²SCAN+rVV10's value. RPBE, without dispersion, has the same sign as r²SCAN+rVV10.", "zero_point_term_to_add_eV": {"r²SCAN+rVV10": 0.03}}, {"quantity": "desorption energy of what leaves", "definition": "The energy of the products apart less that of the path's end. It includes the surface's relaxation afterwards, and no barrier to it was searched for.", "eV": {"r²SCAN+rVV10": 0.32, "CCSD(T) on a cluster": null, "HSE06-D3(BJ)": 0.48, "rev-vdW-DF2": 0.33, "RPBE": -0.25, "ωB97M-V on a cluster": null}, "agreement": "The slab's 3 methods with dispersion agree on the sign, and span 0.16 eV, or 50% of r²SCAN+rVV10's value. RPBE, without dispersion, has the opposite sign to r²SCAN+rVV10.", "zero_point_term_to_add_eV": {"r²SCAN+rVV10": -0.01}}], "notes": ["A separate search over sites and conformers found no product of this equation alone that lies more than 0.05 eV below this path's.", "In the potential, 6 of the 11 paths that were found reached the product with no saddle.", "CCSD(T) on a cluster gave no energy for the saddle, the path's end and the surface after the step. A closed shell or a doublet on the cluster can't stand for the slab's spin.", "HSE06-D3(BJ)'s values, and those on a cluster that build on them, are less sure, since the program warned of the path's start and the saddle (gap may close, unstable filling).", "rev-vdW-DF2's values are less sure, since the program warned of the path's end and the surface after the step (changed spin).", "ωB97M-V on a cluster gave no energy for the saddle, the path's end and the surface after the step. A closed shell or a doublet on the cluster can't stand for the slab's spin."], "states": {"about": "All of these are r²SCAN+rVV10's, unless a key names another method. An atom's number is its place in the cell, and a bonded neighbour is any atom within about 1.3 times the sum of the covalent radii, which at a saddle can be a mere contact. Energies count from the surface before the step, with any arriving gas far away. An imaginary wavenumber is from DFT's curvature along a direction that the optimiser's model gave, so its size is a lower limit. Stiff vibrations are the harmonic ones above 1300 cm⁻¹, of the atoms around the reacting bonds alone. Bader's charges are left out where their basins were doubtful, and on a slab with covalent bonds between like atoms, where their signs can mislead. Löwdin's are on another scale, and are too positive by the electrons that their orbitals miss, as their mean shows. Atoms' moments are Hirshfeld's. A slab's gap and edges are those of the whole thin slab at its k-points, surface states and underside included, so they aren't the material's own. Those points omit Γ, so they can overstate even the slab's gap, and serve only to compare states. Where a molecule has no bound empty level, its LUMO is a state of its box. The dipole is the whole cell's, and is positive where its positive end is on top.", "in_order": [{"state": "the surface before the step", "is": "a minimum", "lengths_Å": {"Si46–Si45": 2.42}, "stiff_vibrations_per_cm": [2184, 2186], "bonded_neighbours_Å": {"Si45": "Si54 2.35, Si48 2.35, Si46 2.42, Si30 2.51", "Si46": "Cl72 2.05, Cl73 2.05, Cl75 2.07, Si45 2.42"}, "loewdin_charges_e": {"Si45": -0.01, "Si46": 0.88, "mean of all atoms": 0.04}, "gap_eV": {"r²SCAN+rVV10": 1.48, "HSE06-D3(BJ)": 1.91}, "band_edges_from_the_vacuum_eV": {"r²SCAN+rVV10": {"highest_filled": -5.42, "lowest_empty": -3.94}, "HSE06-D3(BJ)": {"highest_filled": -5.68, "lowest_empty": -3.77}}, "dipole_e_Å": -0.22}, {"state": "the arriving gas", "is": "an atom of Cl", "bonded_neighbours_Å": {"Cl77": "none"}, "loewdin_charges_e": {"Cl77": 0.01, "mean of all atoms": 0.01}, "moments_muB": {"molecule": 1.0, "Cl77": 1.0}}, {"state": "the path's start", "is": "a minimum", "energy_eV": -0.32, "lengths_Å": {"Si46–Cl77": 3.77, "Si46–Si45": 2.42}, "stiff_vibrations_per_cm": [2190, 2190], "bonded_neighbours_Å": {"Si45": "Si48 2.35, Si54 2.35, Si46 2.42, Si30 2.51", "Si46": "Cl73 2.04, Cl72 2.04, Cl75 2.06, Si45 2.42", "Cl77": "none"}, "loewdin_charges_e": {"Si45": -0.01, "Si46": 0.89, "Cl77": -0.23, "mean of all atoms": 0.04}, "moments_muB": {"cell": 1.0, "Cl77": 0.73}, "gap_eV": {"r²SCAN+rVV10": 0.02, "HSE06-D3(BJ)": 0.04}, "dipole_e_Å": -0.93}, {"state": "the saddle", "is": "a saddle", "energy_eV": -0.03, "lengths_Å": {"Si46–Cl77": 2.87, "Si46–Si45": 2.52}, "angles_deg": {"Si45–Si46–Cl77": 167}, "imaginary_wavenumber_per_cm": 229, "stiff_vibrations_per_cm": [2196, 2198], "bonded_neighbours_Å": {"Si45": "Si48 2.35, Si54 2.36, Si46 2.52, Si30 2.54", "Si46": "Cl72 2.03, Cl73 2.03, Cl75 2.06, Si45 2.52", "Cl77": "none"}, "loewdin_charges_e": {"Si45": -0.04, "Si46": 0.94, "Cl77": -0.39, "mean of all atoms": 0.04}, "moments_muB": {"cell": 0.48, "Cl77": 0.42}, "gap_eV": {"r²SCAN+rVV10": 0.0, "HSE06-D3(BJ)": 0.01}, "dipole_e_Å": -1.16}, {"state": "the path's end", "is": "a minimum", "energy_eV": -3.09, "lengths_Å": {"Si46–Cl77": 2.02, "Si46–Si45": 4.88}, "stiff_vibrations_per_cm": [2165, 2167], "bonded_neighbours_Å": {"Si45": "Si48 2.33, Si54 2.33, Si30 2.33", "Si46": "Cl77 2.02, Cl75 2.02, Cl73 2.02, Cl72 2.02", "Cl77": "Si46 2.02"}, "loewdin_charges_e": {"Si45": 0.01, "Si46": 1.17, "Cl77": -0.2, "mean of all atoms": 0.04}, "moments_muB": {"cell": 1.0, "Si45": 0.52}, "gap_eV": {"r²SCAN+rVV10": 0.8, "HSE06-D3(BJ)": 1.12}, "dipole_e_Å": 0.04}, {"state": "the surface after the step", "is": "a minimum", "stiff_vibrations_per_cm": [2148, 2151], "bonded_neighbours_Å": {"Si45": "Si54 2.33, Si48 2.33, Si30 2.33"}, "loewdin_charges_e": {"Si45": 0.01, "mean of all atoms": 0.04}, "moments_muB": {"cell": 1.0, "Si45": 0.52}, "gap_eV": {"r²SCAN+rVV10": 0.8, "HSE06-D3(BJ)": 1.13}, "band_edges_from_the_vacuum_eV": {"r²SCAN+rVV10": {"highest_filled": -4.73, "lowest_empty": -3.93}, "HSE06-D3(BJ)": {"highest_filled": -4.92, "lowest_empty": -3.79}}, "dipole_e_Å": 0.01}, {"state": "the leaving gas", "is": "a molecule of SiCl₄", "lengths_Å": {"Si46–Cl77": 2.02}, "bonded_neighbours_Å": {"Si46": "Cl72 2.02, Cl77 2.02, Cl75 2.02, Cl73 2.02", "Cl77": "Si46 2.02"}, "loewdin_charges_e": {"Si46": 1.19, "Cl77": -0.2, "mean of all atoms": 0.08}, "homo_lumo_gap_eV": {"r²SCAN+rVV10": 7.08, "HSE06-D3(BJ)": 7.89}}]}, "structures": {"about": "Positions in Å of the reacting groups and the atoms that hold them, with the vacuum along +z. The minima and saddles are r²SCAN+rVV10's. The slab is periodic in its plane, so two bonded atoms may be printed a cell apart.", "the path's start": "Si30 3.85 2.30 11.63; Si45 3.85 2.07 14.12; Si46 3.85 3.08 16.33; Si48 5.87 0.96 14.56; Si54 1.82 0.96 14.56; Cl72 5.47 4.16 16.92; Cl73 2.22 4.16 16.92; Cl75 3.85 1.41 17.54; Cl77 3.83 2.97 20.10", "the saddle": "Si30 3.84 2.29 11.68; Si45 3.85 2.09 14.22; Si46 3.85 2.93 16.59; Si48 5.88 0.96 14.56; Si54 1.81 0.97 14.56; Cl72 5.58 3.96 16.86; Cl73 2.15 4.01 16.84; Cl75 3.83 1.01 17.35; Cl77 3.85 3.25 19.44", "the path's end": "Si30 3.84 2.23 11.43; Si45 3.84 2.14 13.76; Si46 3.84 3.29 18.50; Si48 5.78 1.12 14.54; Si54 1.90 1.12 14.54; Cl72 5.46 3.97 17.50; Cl73 2.17 3.94 17.56; Cl75 3.86 1.26 18.52; Cl77 3.87 3.98 20.40"}, "notes_on_the_results": {"doubts": ["A lower electronic state turned up at the path's end, and was relaxed there. The path itself was followed in a higher one.", "One of the potential's lowest adsorbed complexes reacted as DFT relaxed it, by this step or another, so there may be a way with no barrier.", "In the saddle the total moment doesn't fit the number of electrons, since levels are partly filled over the k-points. That is no true spin state of one reacting site."]}, "run_times": ["r²SCAN+rVV10 relaxation, with the learned potential PET-MAD choosing the steps, 15 runs (72 to 77 atoms): 19 to 4,979 s each on 16 vCPUs (AMD EPYC, Intel Xeon).", "r²SCAN+rVV10 single point, with a search for lower electronic states, 18 runs (72 to 77 atoms): 44 to 288 s each on 16 vCPUs (AMD EPYC, Intel Xeon).", "search for the lowest product with the learned potential PET-MAD and D3(BJ), 3 runs (74 to 77 atoms): 81 to 237 s each on 16 vCPUs (AMD EPYC, Intel Xeon).", "r²SCAN+rVV10 relaxation of a molecule in the DFT code, with the learned potential PET-MAD choosing the steps, 4 runs (1 to 5 atoms): 11 to 75 s each on 8 vCPUs (AMD EPYC, Intel Xeon).", "r²SCAN+rVV10 single point of a molecule in the DFT code, with a search for lower electronic states, 4 runs (1 to 5 atoms): 14 to 127 s each on 8 vCPUs (AMD EPYC, Intel Xeon).", "relaxations with the learned potential PET-MAD and D3(BJ) (76 atoms): 95 s on 8 vCPUs (Intel Xeon).", "search for the step's paths with the learned potential PET-MAD and D3(BJ) (77 atoms): 326 s on 16 vCPUs (Intel Xeon).", "starts for a second search with the learned potential PET-MAD and D3(BJ) (77 atoms): 132 s on 8 vCPUs (Intel Xeon).", "searches for saddles and their ends with a learned potential, and not DFT (77 atoms): 32 s on one shared H100.", "single points on a second search's paths with the learned potential PET-MAD and D3(BJ) (77 atoms): 41 s on 4 vCPUs (AMD EPYC).", "r²SCAN+rVV10 search for saddles and their ends in the DFT code, with the learned potential PET-MAD choosing the steps (77 atoms): 5,075 s on 16 vCPUs (AMD EPYC).", "first guesses at the step's saddles with the learned potential PET-MAD and D3(BJ) (77 atoms): 146 s on 16 vCPUs (AMD EPYC).", "relaxations with a learned potential, and not DFT (72 atoms): 7 s on one shared H100.", "checks of the proposed structures with the learned potential PET-MAD and D3(BJ) (77 atoms): 30 s on 8 vCPUs (AMD EPYC).", "rev-vdW-DF2 single point of a molecule in the DFT code, with a search for lower electronic states, 2 runs (1 to 5 atoms): 12 to 102 s each on 8 vCPUs (AMD EPYC).", "RPBE single point of a molecule in the DFT code, with a search for lower electronic states, 2 runs (1 to 5 atoms): 7 to 35 s each on 8 vCPUs (AMD EPYC).", "HSE06-D3(BJ) single point of a molecule in the DFT code, with a search for lower electronic states, 2 runs (1 to 5 atoms): 13 to 33 s each on 8 vCPUs (AMD EPYC).", "rev-vdW-DF2 single point, with a search for lower electronic states (76 atoms): 31 s on 16 vCPUs (AMD EPYC).", "RPBE single point, with a search for lower electronic states (76 atoms): 29 s on 16 vCPUs (AMD EPYC).", "HSE06-D3(BJ) single point, with a search for lower electronic states (76 atoms): 12 s on one H200.", "rev-vdW-DF2 single points on 4 structures in the DFT code, with a search for lower electronic states (77 atoms): 341 s on 16 vCPUs (Intel Xeon).", "RPBE single points on 4 structures in the DFT code, with a search for lower electronic states (77 atoms): 451 s on 16 vCPUs (Intel Xeon).", "HSE06-D3(BJ) single points on 4 structures in the DFT code, with a search for lower electronic states (77 atoms): 72 s on one H200.", "r²SCAN+rVV10 force constants by finite differences in the DFT code, 5 runs (72 to 77 atoms): 323 to 1,480 s each on 16 vCPUs (AMD EPYC, Intel Xeon).", "r²SCAN+rVV10 force constants by finite differences in the DFT code, 2 runs (1 to 5 atoms): 55 to 80 s each on 8 vCPUs (AMD EPYC).", "search for open lines to the bond with the learned potential PET-MAD and D3(BJ) (77 atoms): 407 s on 16 vCPUs (Intel Xeon).", "r²SCAN+rVV10 search for a direct attack in the DFT code, with the learned potential PET-MAD choosing the steps, 5 runs (77 atoms): 1,283 to 2,688 s each on 16 vCPUs (AMD EPYC, Intel Xeon).", "single points of a molecule or a capped cluster in HSE06-D3(BJ), ωB97M-V, r²SCAN+rVV10, in a triple-zeta basis, in the DFT code, 4 runs (1 to 18 atoms): 4 to 104 s each on 8 vCPUs (AMD EPYC, Intel Xeon).", "CCSD(T) of a molecule or a capped cluster in a triple-zeta basis, with MP2 in a quadruple-zeta one, in the DFT code (17 atoms): 90 s on 16 vCPUs (Intel Xeon).", "CCSD(T) of a molecule or a capped cluster in a triple-zeta basis, with MP2 in a quadruple-zeta one, in the DFT code, 2 runs (1 to 5 atoms): 3 to 25 s each on 8 vCPUs (AMD EPYC, Intel Xeon).", "CCSD(T) of a molecule or a capped cluster in a triple-zeta basis, with MP2 in a quadruple-zeta one, in the DFT code (18 atoms): 507 s on 32 vCPUs (AMD EPYC)."]}